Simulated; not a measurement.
{"formula": "Pb2TeO6", "space_group": "P-31c", "property": "electric field gradients and quadrupole couplings", "method": {"name": "r²SCAN", "program": "dft", "known_error": "In our tests on 74 crystals, 83 quadrupole couplings of various elements lay typically 10% from the measured ones, and within 25% four times in five, though small ones can be far off."}, "notes": ["The gradients are for atoms at rest. Vzz is the tensor's principal value of largest size. A coupling is the size of eQVzz/h, for the isotope's tabulated quadrupole moment Q (Stone, IAEA, INDC(NDS)-0833, 2021). A site's number counts its element's sites in the structure's order.", "Spin–orbit coupling is left out, which can move the gradients at and beside Pb and Te. In our tests it moved some heavy elements' by next to nothing, and Bi's in Bi₂Se₃ by over half.", "We haven't compared a gradient at Pb1 and Pb2 with measurement, so the known error doesn't cover it.", "The remaining notes are on the crystal's structure and ground state.", "The gap in r²SCAN is typically 20 to 30% too narrow, by our tests."], "caution": "Some of these results are doubtful; see the notes after them.", "values": {"sites": {"Pb1": {"Vzz_1e21_V_per_m2": -5.74, "asymmetry": 0.0}, "Pb2": {"Vzz_1e21_V_per_m2": 17.3, "asymmetry": 0.0}, "Te": {"Vzz_1e21_V_per_m2": 2.92, "asymmetry": 0.0}, "O": {"Vzz_1e21_V_per_m2": -10.7, "asymmetry": 0.89, "Vzz_axis": "at 88° to its shortest bond (to Te)", "isotope": "17O", "quadrupole_coupling_size_MHz": 6.65, "highest_NQR_line_MHz": 1.79}}}, "structure": {"cell": {"a": 5.498, "c": 10.56}, "sites": [["Pb", "2b", 0, 0, 0], ["Pb", "2c", "1/3", "2/3", 0.25], ["Te", "2d", "2/3", "1/3", 0.25], ["O", "12i", 0.032, 0.3896, 0.6446]], "relaxed_in": "r²SCAN", "starting_structure": "a guess, made by putting other elements into another crystal's structure, and relaxing or resizing it with learned potentials"}, "ground_state": {"method": "r²SCAN", "program": "dft", "energy_above_hull_meV_per_atom": 0, "magnetic_order": "none"}, "notes_on_the_results": {"notes": ["By Löwdin's projections, O's p orbital along the axis of Vzz holds 1.87 electrons, and the two across it 1.57 each on average. These counts move charge from anions to cations, so they compare only between sites with like neighbours, and to about 0.03 electron. In our tests such counts followed large changes of a gradient, but not always those of about 10%.", "Where the asymmetry is near 1, Vzz's sign and axis say little."]}, "run_times": {"this_property": ["r²SCAN single point with electric field gradients (18 atoms, 196 k-points): 26 s on 4 vCPUs (Intel Xeon).", "r²SCAN single point (18 atoms, 196 k-points): 53 s on 4 vCPUs (Intel Xeon).", "Together these used 5.3 vCPU-minutes."]}}